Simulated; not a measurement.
{"fragment": "H", "formula": "H", "covered_by": "(MeCp)*, 2 in the cell, or 1.2 a nm²", "abbreviations": {"MeCp": "methylcyclopentadienyl, C6H7"}, "face": "Ir(111)", "about": "Part of a network of reactions for the thermal atomic layer deposition of Ir on itself. The slab was cut from the crystal at rev-vdW-DF2's lattice (a = 3.859 Å), and is 11.1 Å thick, with its lowest 67% of atoms held. In rev-vdW-DF2's tests of this slab with Cl, CO and an adatom, a finer k-mesh than the energies' moved an energy of adsorption by up to 0.02 eV (1.0%), a wider cell (where the site was the same) by 0.05 eV (2.3%), and more held layers by 0.06 eV (2.9%), where the percentages are of those energies' mean size.", "method": "Plane-wave PAW DFT in our DFT code. rev-vdW-DF2 made the structures and vibrations, from starts that learned potentials proposed, and r²SCAN+rVV10, optB88-vdW and RPBE are single points on those structures. optB88-vdW is close kin to rev-vdW-DF2, so their agreement shows little. RPBE has no dispersion, so it binds large fragments too weakly, to the slab and to each other. A star marks what is adsorbed. Energies are electronic, with no zero-point energy unless they say so. PET-MAD ran with D3 dispersion. The slab is Ir150, with its lowest 100 atoms held, in a cell of 1.61 nm² by 27.5 Å, with a dipole correction. Its k-mesh is 2×2 shifted for structures and 3×3 shifted for energies, which are extrapolated from a Gaussian smearing of 0.2 eV. Each energy had a search for lower electronic states. rev-vdW-DF2's also tested for a magnet, and the other methods have spin only where it found one. In a bond or a structure the slab's atoms are marked (s) and the layer's (l), and z is from the slab's highest atom under the layer alone. Atoms count as bonded within 1.22 times the sum of their covalent radii plus 0.1 Å, and hollows of different stacking aren't told apart. Wavenumbers are with the slab held still, so by the reduced mass the stretch of a bond to one of its atoms is too low, by up to about half where that atom is much the lighter. The layer is held still too, so the stretch of a heavy atom's bond to one of its light atoms can be several times too low. The layer's copies are spectators, and whatever the equation names is added to them. Every structure has that same count, which stay whole on the slab but are arranged anew, and its energy is taken against the layer alone, as its own search arranged it, which needn't be the lowest way. What is added can squeeze the spectators into the rest of a small cell, which can cost more than on a wide face at this coverage. Only a metal atom that is added, bare or in a complex, may bond to spectators, and not if one of its ligands is their like. Any other bond to one counts as another species, and so as another step. Whether such a layer would form, or last at a process's temperature, isn't tested here.", "the_layer_alone_in_rev-vdW-DF2": {"copies_by_their_bonds": {"C to 1 Ir (×5)": 2}}, "known_errors": ["Against 9 binding energies of H, O and small molecules on Ru, Rh and Ir, derived from measurements, the mean absolute error was 0.33 eV (29% of the mean size) in rev-vdW-DF2, 0.49 (43%) in r²SCAN+rVV10, 0.33 (29%) in optB88-vdW and 0.29 (25%) in RPBE. In rev-vdW-DF2, all of them were too strong. RPBE's error is mostly that of NH₃ and two alkanes, which it binds too weakly or not at all. In rev-vdW-DF2, 7 differences between them of over 0.2 eV (0.61 on average) were 25% off, and 100% had the right sign. So rev-vdW-DF2 missed our pass mark (0.2 eV and 25%, with differences under 50% off and 85% right in sign). Trends between faces are barely tested. No measured case had a halogen, a precursor or a large ligand, or was on Mo or a compound.", "That check is of clean faces. Among spectators only two values were checked, water's binding among O on Ru and CO's barrier to burning among O on Rh (with 0.44 of a layer, against the measured 0.5), and the mean absolute error was 0.18 eV (20% of the mean size) in rev-vdW-DF2, 0.33 (37%) in r²SCAN+rVV10, 0.18 (21%) in optB88-vdW and 0.27 (30%) in RPBE. These are too few for a pass.", "A lower arrangement may exist. A fragment that is no step's reactant has seldom had such a start.", "Of 161 random states and tops on covered faces, a search twice as long from another seed found one lower by over 0.1 eV for 29 (18%), by 1.12 eV at most, and only a higher one for 25. It found one for 1 of the 2 that had none.", "In 14 random cases with no spin in the narrower cells, VASP's r²SCAN+rVV10 gave the saddles' heights over their two ends within 0.008 eV of this program's on average (1.0% of their mean size), and 0.04 eV at worst."], "search": "The learned potential PET-MAD relaxed 56 starts, and then 32 changes to the lowest. Another learned potential relaxed the lowest again. DFT relaxed 4 of the proposed structures.", "reaction": "0.5 H2(g) → H*", "its_energy_eV": {"covered": {"rev-vdW-DF2": -0.43, "r²SCAN+rVV10": -0.54, "optB88-vdW": -0.39, "RPBE": -0.27, "range": "0.27 eV, 66% of their mean size (0.15 eV without RPBE)", "signs": "agree"}, "clean": {"rev-vdW-DF2": -0.5, "r²SCAN+rVV10": -0.62, "optB88-vdW": -0.47, "RPBE": -0.37}}, "rise_from_the_clean_face_eV": {"rev-vdW-DF2": 0.08, "r²SCAN+rVV10": 0.08, "optB88-vdW": 0.08, "RPBE": 0.1, "range": "0.02 eV, of values near zero (0.00 eV without RPBE)", "signs": "agree"}, "in_rev-vdW-DF2": {"bonded": "H to 1 Ir", "bonded_on_the_clean_face": "H to 1 Ir", "bonds_to_the_slab_Å": {"H1–Ir(s)": [1.6]}, "bader_charge_e": -0.1, "work_function_eV": {"the_layer_alone": 4.43, "with_it": 4.44}, "wavenumbers_cm-1": "446 487 2131", "to_the_nearest_spectators_Å": ["H1–H(l) 2.07", "H1–H(l) 2.23"], "structure_Å": "H1 0.00 0.00 1.45; Ir(s) 0.09 0.13 -0.14; H(l) -0.67 1.25 2.96; H(l) 1.79 0.82 2.49"}, "notes": ["Some of the clean face's values are from a cell of another width."], "run_times": ["a search for a fragment's layers with the learned potential PET-MAD (241 atoms): 2,875 s on 16 vCPUs (AMD EPYC).", "anneals by molecular dynamics, and relaxations with a learned potential, and not DFT (176 atoms): 143 s on one shared H100.", "relaxations with a learned potential, and not DFT, 2 runs (176 to 177 atoms): 1 to 2 s each on one shared H100.", "rev-vdW-DF2 relaxation of a slab in our DFT code, 9 runs (176 to 177 atoms): 231 to 755 s each on 16 vCPUs (AMD EPYC, Intel Xeon).", "a run of our DFT code that needed more memory, 4 runs (176 to 177 atoms): 239 to 361 s each on 16 vCPUs (AMD EPYC, Intel Xeon).", "rev-vdW-DF2 single point on a slab in our DFT code, with a search for lower electronic states, 4 runs (176 to 177 atoms): 678 to 2,517 s each on 32 vCPUs (AMD EPYC, Intel Xeon).", "a search for a fragment's poses with the learned potential PET-MAD (151 atoms): 114 s on 16 vCPUs (AMD EPYC).", "a search for a fragment's poses among spectators with the learned potential PET-MAD (177 atoms): 280 s on 16 vCPUs (AMD EPYC).", "r²SCAN+rVV10 single point on a slab in our DFT code, with a search for lower electronic states, 2 runs (176 to 177 atoms): 630 to 1,073 s each on 16 vCPUs (AMD EPYC, Intel Xeon).", "optB88-vdW single point on a slab in our DFT code, with a search for lower electronic states, 2 runs (176 to 177 atoms): 290 to 334 s each on 16 vCPUs (Intel Xeon).", "RPBE single point on a slab in our DFT code, with a search for lower electronic states, 2 runs (176 to 177 atoms): 196 to 215 s each on 16 vCPUs (AMD EPYC).", "rev-vdW-DF2 single point on a slab in our DFT code, with a search for lower electronic states (176 atoms): 246 s on 16 vCPUs (AMD EPYC).", "rev-vdW-DF2 force constants of an adsorbate by finite differences in our DFT code (177 atoms): 433 s on 16 vCPUs (Intel Xeon)."]}